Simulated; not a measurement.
{"formula": "AgBi2NbO6", "space_group": "P2_1/c", "property": "electric field gradients and quadrupole couplings", "method": {"name": "r²SCAN", "program": "dft", "known_error": "In our tests on 74 crystals, 83 quadrupole couplings of various elements lay typically 10% from the measured ones, and within 25% four times in five, though small ones can be far off."}, "notes": ["The gradients are for atoms at rest. Vzz is the tensor's principal value of largest size. A coupling is the size of eQVzz/h, for the isotope's tabulated quadrupole moment Q (Stone, IAEA, INDC(NDS)-0833, 2021, and for Bi arXiv:2503.19488). A site's number counts its element's sites in the structure's order. The gradients are calculated with harder PAW data than usual, which can change the gradients at elements other than Bi by about a tenth.", "Spin–orbit coupling is left out, which can move the gradients at and beside Bi. In our tests it moved some heavy elements' by next to nothing, and Bi's in Bi₂Se₃ by over half.", "The remaining notes are on the crystal's structure and ground state.", "r²SCAN puts Cu's and Ag's filled d levels too high, so such a compound's gap is typically 0.8 to 1.5 eV too narrow, and can close.", "With spin–orbit coupling a gap in r²SCAN is usually too narrow, so it needn't be nearer the real one than the gap without."], "caution": "Some of these results are doubtful; see the notes after them.", "structure": {"cell": {"a": 5.741, "b": 5.247, "c": 11.189, "beta": 119.11}, "sites": [["Ag", "2a", 0, 0, 0], ["Bi", "4e", 0.2074, 0.047, 0.7185], ["Nb", "2d", 0.5, 0, 0.5], ["O", "4e", 0.1566, 0.1959, 0.4229], ["O", "4e", 0.3021, 0.7653, 0.8663], ["O", "4e", 0.4175, 0.6733, 0.1371]], "relaxed_in": "r²SCAN", "starting_structure": "a calculated one from the Alexandria database"}, "values": {"sites": {"Ag": {"Vzz_1e21_V_per_m2": 18.2, "asymmetry": 0.96}, "Bi": {"Vzz_1e21_V_per_m2": -46.3, "asymmetry": 0.26, "Vzz_axis": "at 30° to its shortest bond (to O)", "isotope": "209Bi", "quadrupole_coupling_size_MHz": 472, "highest_NQR_line_MHz": 78.2}, "Nb": {"Vzz_1e21_V_per_m2": -4.19, "asymmetry": 0.39, "isotope": "93Nb", "quadrupole_coupling_size_MHz": 32.4, "highest_NQR_line_MHz": 5.33}, "O1": {"Vzz_1e21_V_per_m2": 2.07, "asymmetry": 0.93, "isotope": "17O", "quadrupole_coupling_size_MHz": 1.28, "highest_NQR_line_MHz": 0.344}, "O2": {"Vzz_1e21_V_per_m2": 6.36, "asymmetry": 0.35, "isotope": "17O", "quadrupole_coupling_size_MHz": 3.94, "highest_NQR_line_MHz": 1.15}, "O3": {"Vzz_1e21_V_per_m2": 4.91, "asymmetry": 0.53, "isotope": "17O", "quadrupole_coupling_size_MHz": 3.04, "highest_NQR_line_MHz": 0.868}}}, "ground_state": {"method": "r²SCAN", "program": "dft", "energy_above_hull_meV_per_atom": 51, "magnetic_order": "none"}, "notes_on_the_results": {"notes": ["By Löwdin's projections, Bi's p orbital along the axis of Vzz holds 0.65 electrons, and the two across it 0.51 each on average. These counts move charge from anions to cations, so they compare only between sites with like neighbours, and to about 0.03 electron. In our tests an imbalance of under 0.2 electron followed the gradient poorly.", "Where the asymmetry is near 1, Vzz's sign and axis say little.", "The remaining notes are on the crystal's structure and ground state.", "The crystal's relaxation moved far from the starting structure."]}, "run_times": {"this_property": ["r²SCAN single point with electric field gradients (20 atoms, 128 k-points, 800 eV cutoff): 26 s on 16 vCPUs (AMD EPYC).", "r²SCAN single point (20 atoms, 128 k-points): 13 s on 16 vCPUs (AMD EPYC).", "Together these used 10 vCPU-minutes."]}}